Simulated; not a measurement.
{"formula": "MgHg2Se3", "space_group": "Imm2", "property": "point defect", "of": {"defect": "Mg on Hg's site"}, "method": {"name": "HSE06 supercell at one k-point, with the atoms held where r²SCAN+rVV10 left them after a search in PBEsol, and corrected for its size", "program": "VASP 6.6.1, with our DFT code for the band gap and the permittivities, and pydefect 0.10.1 for the correction"}, "notes": ["An electron that might trap itself beside it wasn't sought. Only the nearest neighbours are listed, so longer bonds may be left out."], "caution": "Some of these results are doubtful; see the notes after them.", "structure": {"cell": {"a": 4.314, "b": 12.865, "c": 6.041}, "sites": [["Mg", "2a", 0, 0, 0], ["Hg", "4d", 0, 0.3343, 0.0058], ["Se", "2b", 0, 0.5, 0.2712], ["Se", "4d", 0, 0.1619, 0.2479]], "relaxed_in": "r²SCAN+rVV10", "starting_structure": "a calculated one from the Alexandria database"}, "values": {"host_band_gap_eV": 0.97, "stable_charges": [0], "transition_levels": []}, "ground_state": {"method": "r²SCAN+rVV10", "program": "our DFT code", "energy_above_hull_meV_per_atom": 36, "magnetic_order": "none"}, "notes_on_the_results": {"notes": ["Charges from +2 to −2 were calculated, in a supercell of 48 atoms whose images lie 10.5 Å apart. There, at one mean-value k-point, away from Γ, VASP relaxed 17 defect structures with PBEsol, and then, with r²SCAN+rVV10, the best at each charge that the defect held. A relaxation stops, often at its first step in the second functional, once it is predicted to gain under 4 meV more in the first or 8 meV in the second, and that gain is counted. One that runs out of steps may have up to 50 meV left. The size correction (after Kumagai and Oba) uses a static permittivity of 14.3 to 16.9 by axis, from our DFT code's perturbation theory with r²SCAN. That functional gives this crystal a direct gap of only 0.53 eV, so the permittivity is a rough one, from a coarse k-mesh that avoids the points of high symmetry.", "VASP then ran HSE06 on one of the defect's structures and on the perfect cell, with the atoms held. Those are the states that were stable in r²SCAN or might become so, and the hybrid hasn't tested any other charge. The valence-band top is the perfect cell's highest level, moved by r²SCAN's step from its k-point to the true top, and the gap of 1.0 eV is HSE06's by our DFT code. These values leave out spin–orbit coupling, which narrows the ground state's gap by 0.08 eV.", "The defect is neutral at every Fermi level, with no level found in the gap. No positive state was found to be stable in the gap. No negative state was found to be stable in the gap.", "Counting from the valence-band top, the study from r²SCAN+rVV10's energies, in the same gap, has no level in the gap.", "At a charge of 0, it has 4 Se at 2.56 Å, where Hg had 4 Se at 2.66 Å.", "The remaining notes are on the crystal's structure and ground state.", "In r²SCAN+rVV10, a gap as narrow as this crystal's is often half the real one, or less."], "on_the_method": {"known_error": "This sort of defect wasn't checked systematically, but donors' levels deeper than 0.1 eV were 0.3 eV from measured ones on average, and anion vacancies' 0.5 eV."}}, "run_times": {"this_property": ["Our DFT code, r²SCAN single point, 2 runs (6 atoms): 7 s (72 k-points) and 12 s (240 k-points) on 4 vCPUs (Intel Xeon 6975P-C).", "Our DFT code, r²SCAN single point with band energies, 2 runs (6 atoms, 135 k-points): 13 s (bands at 4 k-points) and 34 s (bands at 136 k-points) on 4 vCPUs.", "Our DFT code, HSE06 single point (6 atoms, 135 k-points): 59 s on 16 vCPUs (AMD EPYC).", "Our DFT code, r²SCAN single point with band energies (6 atoms, 135 k-points, bands at 4 k-points): 7 s on 4 vCPUs (AMD EPYC).", "Our DFT code, r²SCAN DFPT permittivity and Born charges with their ground state (6 atoms, 48 k-points): 3.3 min on 4 vCPUs (Intel Xeon 6975P-C).", "Our DFT code, r²SCAN DFPT Γ-point phonons with their ground state (6 atoms, 48 k-points): 7.2 min on 4 vCPUs (AMD EPYC).", "pydefect, finite-size charge corrections, 16 runs: 2 to 4 s each on 4 vCPUs (AMD EPYC), summing to 43 s.", "Its runs, timed or not, include those on the perfect crystal, and the semilocal search for the defect's structures."]}}